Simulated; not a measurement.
{"formula": "YBi7Ti6O24", "space_group": "P1", "property": "refractive index and optical absorption", "method": {"name": "r²SCAN by independent particles, moved to HSE06's gap, without excitons, local fields, phonons or spin–orbit coupling", "program": "dft", "known_error": "In our tests on 54 crystals with direct gaps over 1.2 eV, it missed the refractive index measured below the gap by 3% on average, while Abbe numbers were about a quarter too high, and absorption near the edge was often only half the measured."}, "notes": ["If p, d or f levels of Bi form a band edge, spin–orbit coupling mixes them, which can brighten a weak or forbidden transition, though not one that parity forbids, and can shrink the spread between polarisations.", "The onsets share the error of HSE06's gap. In our tests on 25 oxides of early transition metals to which it gave 2 to 4 eV, HSE06 missed the measured gap, mostly an edge of absorption, by 0.4 eV on average, and was usually too wide.", "Coordinates of k are in the reciprocal axes of the conventional cell."], "caution": "Some of these results are doubtful; see the notes after them.", "values": {"refractive_index_at_long_wavelengths": 2.34, "electronic_permittivity": 5.46, "refractive_index_at_589_nm": 2.42, "refractive_index_at_589_nm_by_polarisation": {"along b": 2.39, "nearly perpendicular to the ab plane": 2.41, "at 4° from a": 2.45}, "birefringence_at_long_wavelengths": 0.049, "birefringence_at_589_nm": 0.058, "abbe_number": 23, "onset_of_direct_absorption_at_1_per_μm_eV": 4.29, "onset_above_band_gap_eV": 0.64, "onset_of_direct_absorption_at_10_per_μm_eV": 4.64, "direct_absorption_at_589_nm_per_μm": 0, "efficiency_of_an_ideal_solar_cell_0.5_μm_thick_by_direct_absorption_percent": 0.0}, "structure": {"cell": {"a": 5.376, "b": 5.434, "c": 16.879, "alpha": 80.74, "beta": 89.97, "gamma": 89.63}, "sites": [["Y", "1a", 0.0004, -0.0004, 0.0001], ["Bi", "1a", 0.0031, 0.1528, 0.7384], ["Bi", "1a", 0.0151, 0.8895, 0.2868], ["Bi", "1a", 0.4695, 0.3913, 0.2865], ["Bi", "1a", 0.4803, 0.6511, 0.737], ["Bi", "1a", 0.4812, 0.496, 0.0061], ["Bi", "1a", 0.5097, 0.7985, 0.441], ["Bi", "1a", 0.9759, 0.297, 0.4407], ["Ti", "1a", 0.4987, 0.8991, 0.1249], ["Ti", "1a", 0.496, 0.167, 0.6124], ["Ti", "1a", 0.4981, 0.0245, 0.8804], ["Ti", "1a", 0.979, 0.5262, 0.881], ["Ti", "1a", 0.9836, 0.3949, 0.1244], ["Ti", "1a", 0.9854, 0.6673, 0.6123], ["O", "1a", 0.0588, 0.3339, 0.2295], ["O", "1a", 0.0566, 0.5403, 0.7667], ["O", "1a", 0.1868, 0.7741, 0.9059], ["O", "1a", 0.1949, 0.6782, 0.0869], ["O", "1a", 0.2138, 0.3686, 0.6328], ["O", "1a", 0.2334, 0.5689, 0.3679], ["O", "1a", 0.2486, 0.0692, 0.3676], ["O", "1a", 0.2649, 0.8692, 0.6322], ["O", "1a", 0.2684, 0.1682, 0.0901], ["O", "1a", 0.2681, 0.2589, 0.9034], ["O", "1a", 0.4205, 0.0412, 0.766], ["O", "1a", 0.4232, 0.8295, 0.2304], ["O", "1a", 0.5322, 0.2167, 0.5093], ["O", "1a", 0.5817, 0.9156, 0.9947], ["O", "1a", 0.6801, 0.5737, 0.1242], ["O", "1a", 0.6821, 0.7023, 0.8637], ["O", "1a", 0.7289, 0.3995, 0.6488], ["O", "1a", 0.7331, 0.5703, 0.3676], ["O", "1a", 0.7498, 0.8982, 0.6498], ["O", "1a", 0.7502, 0.0702, 0.3682], ["O", "1a", 0.7893, 0.0787, 0.1233], ["O", "1a", 0.7889, 0.201, 0.8668], ["O", "1a", 0.909, 0.415, 0.9946], ["O", "1a", 0.9475, 0.7187, 0.5093]], "relaxed_in": "r²SCAN", "starting_structure": "a guess, made by putting other elements into another crystal's structure, and relaxing or resizing it with learned potentials"}, "ground_state": {"method": "r²SCAN", "program": "dft", "energy_above_hull_meV_per_atom": 1, "magnetic_order": "none"}, "notes_on_the_results": {"notes": ["Every transition is moved up by 1.11 eV, which makes the least direct gap 3.94 eV, as in HSE06. The band gap in HSE06 is 3.65 eV, and without phonons nothing is absorbed between the two.", "The transition across r²SCAN's least direct gap, at the zone-boundary point k = (0, 0, 0.5), is forbidden or nearly so: its Kane energy 2|p|²/m is under 0.01 eV. The first transition at that point whose mean Kane energy is 1 eV or more lies 1.21 eV higher.", "Direct absorption that is under 1 per μm, but can still matter in a thick piece, begins at the least direct gap of 3.94 eV.", "Some polarisation reaches 1 per μm at 4.26 eV, and at 4.34 eV all of them do, a spread of 0.08 eV. The first polarisation lies nearly perpendicular to the bc plane and the last at 27° from c, 83° apart.", "Up to 11 eV, the mean ε₂, smoothed by 0.1 eV, has peaks of 8.1 at 6.1 eV and 8.5 at 8.0 eV.", "Spin–orbit coupling, which is left out, narrows the least direct gap by 0.40 eV, and may move the onsets by as much.", "The remaining notes are on the crystal's structure and ground state.", "Without spin–orbit coupling, a wide gap in r²SCAN of an oxide of Bi is typically within about 10% of the measured edge of absorption."]}, "run_times": {"this_property": ["HSE06 single point with band energies (38 atoms, 30 k-points, bands at 7 k-points): 91 s on 32 vCPUs (AMD EPYC).", "r²SCAN single point with independent-particle optics (38 atoms, 40 k-points, 20-point k-mesh for the optics, 308 bands, k·p interpolation between the k-points): 89 s on 16 vCPUs (AMD EPYC).", "r²SCAN single point with independent-particle optics (38 atoms, 40 k-points, 1 k-point for the optics, 93 empty bands): 50 s on 16 vCPUs (AMD EPYC).", "Together these used 86 vCPU-minutes."]}}